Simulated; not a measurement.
{"formula": "CeN", "space_group": "Fm-3m", "property": "the band gap in LAK, TASK, mTASK or HLE17, semilocal stand-ins for a hybrid", "method": {"name": "a meta-GGA made for gaps, starting from the crystal as relaxed in r²SCAN", "program": "VASP 6.6.1", "settings": {"functional": "TASK"}, "in_general": "Each meta-GGA is self-consistent on the ground state's structure and magnetic order, without spin–orbit coupling. In our tests against measured gaps, mean errors for s–p semiconductors and wide-gap insulators were: TASK +0.1 and −0.5 eV, mTASK +0.4 and +0.5, LAK −0.2 and −2.4, HLE17 −0.3 and −1.7, and r²SCAN −0.6 and −2.5. All were low for oxides with empty d shells, and TASK averaged −0.7 in oxides and fluorides. VASP gives the levels, and our own scripts find the band edges. Any check in GPAW calls Libxc through a wrapper of our own for LAK and HLE17, and makes some of its PAW files afresh."}, "values": {"band_gap_in_TASK_in_eV": null, "excess_of_the_least_direct_gap_over_the_band_gap_in_TASK_in_eV": null}, "structure": {"cell": {"a": 5.08}, "sites": [["Ce", "4a", 0, 0, 0], ["N", "4b", 0.5, 0.5, 0.5]], "relaxed_in": "r²SCAN", "starting_structure": "a measured one from the Crystallography Open Database"}, "notes_on_the_results": {"notes": ["Band gap in TASK, by VASP, on the structure and in the magnetic order that r²SCAN gave: not settled, since the run in r²SCAN from which it starts did not keep the ground state's moments."]}, "run_times": {"this_calculation": ["VASP, r²SCAN starting ground state, with its SCF unconverged (2 atoms, 9×9×9 k-mesh, spin-polarised): 2.6 min on 16 vCPUs (AMD EPYC)."]}}